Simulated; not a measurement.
{"formula": "TiO2", "space_group": "P4_2/mnm", "property": "point defect", "of": {"defect": "H on O's site"}, "method": {"name": "r²SCAN supercell at one k-point, searched from several starting structures in PBEsol, corrected for its size, and set against HSE06's band edges, with the energies of the states that are stable or nearly so from a larger supercell of 192 atoms", "program": "VASP 6.6.1, with our DFT code for the band edges and the permittivity, and pydefect 0.10.1 for the correction", "known_error": "This sort of defect wasn't checked systematically, but donors' levels deeper than 0.1 eV were 0.4 eV from measured ones on average, and anion vacancies' 0.6 eV; formation energies were 0.5 eV off for Schottky and Frenkel pairs, nearly all in halides, and a like calculation of neutral oxygen vacancies was 0.8 eV off; those tests had no larger supercell."}, "notes": ["Only the nearest neighbours are listed, so longer bonds may be left out. In such a compound of Ti, HSE06's gap may be too wide as well as too narrow, and the levels' depths err with it. The edges' error also passes into the formation energies of charged states, and of those with a shallow or localised carrier.", "The remaining notes are on the crystal's structure and ground state.", "A real form can lie above another if it is made at high pressure or temperature. DFT can also misrank two forms, as r²SCAN puts rutile above anatase, and hcp Co above bcc.", "The gap in r²SCAN is typically 20 to 30% too narrow, by our tests."], "caution": "Some of these results are doubtful; see the notes after them.", "values": {"host_band_gap_eV": 3.38, "stable_charges": [1, 0], "further_charges_may_be_stable": true, "transition_levels": [{"charges": "+1/0", "above_valence_band_eV": 3.2, "below_conduction_band_eV": 0.18, "kind": "electron localised at the defect"}], "formation_energy_with_fermi_level_at_valence_band_top_eV": {"+1": -1.5, "0": 1.7}, "formation_energy_with_fermi_level_in_mid_gap_eV": 0.19, "growth_for_these_energies": {"favours_the_defect": "most", "chemical_potentials_from_elements_at_0_K_eV": {"H": -0.71, "O": -3.72}, "in_equilibrium_with": ["H₂ gas at 1000 K and 1 bar", "solid Ti₈O₁₅ from the Materials Project"]}, "unpaired_electrons": {"+1": 0, "0": 1}, "capture_of_a_carrier": {"charge_before": 0, "captures": "hole", "zero_phonon_line_eV": 3.2, "relaxation_energy_eV": 0.6, "mean_phonon_energy_meV": 83, "huang_rhys_factor": 7.2, "classical_barrier_to_nonradiative_capture_eV": 2.8, "emission_peak_if_radiative_eV": 2.6, "emission_width_at_300_K_eV": 0.55}}, "measured": ["Measured on TiO2 (phase not stated): defect level below the conduction band 20 meV (for H, shallow donor)."], "structure": {"cell": {"a": 4.597, "c": 2.954}, "sites": [["Ti", "2a", 0, 0, 0], ["O", "4f", 0.3046, 0.3046, 0]], "relaxed_in": "r²SCAN", "starting_structure": "a measured one from the Crystallography Open Database"}, "ground_state": {"method": "r²SCAN", "program": "our DFT code", "energy_above_hull_meV_per_atom": 14, "magnetic_order": "none"}, "notes_on_the_results": {"notes": ["Charges from +1 to −1 were calculated, in a supercell of 78 atoms whose images lie 9.7 Å apart. There, at one mean-value k-point, away from Γ, VASP relaxed ten defect structures with PBEsol, and then, with r²SCAN, the best at each charge that the defect held. A relaxation stops, often at its first step in the second functional, once it is predicted to gain under 4 meV more in the first or 8 meV in the second, and that gain is counted. One that runs out of steps may have up to 50 meV left. The size correction (after Kumagai and Oba) uses a static permittivity of over 200.", "Aligned by the mean electrostatic potential, HSE06's valence-band top lies 0.62 eV below r²SCAN's, and its conduction-band bottom 0.57 eV above r²SCAN's, whose gap is 2.19 eV with the supercell's settings. Unless it is said below, a deep level stays put while those edges move, so its depth changes by that edge's shift.", "With r²SCAN, VASP also relaxed the states that are stable or nearly so in a larger supercell, of 192 atoms whose images lie 13.0 Å apart, and corrected them likewise. That changed their energies by −0.01 eV at +1 and 0.00 eV at 0 with the electron trapped. The results include those changes, while the structures, the relaxation that follows a capture and any other state's energy are the first cell's. Counting from the valence-band top, the first cell alone gave (+1/0) at 3.19 eV.", "At the level (+1/0) the electron is localised on and around one Ti (one with 1 H and 5 O neighbours). Its energy is taken from the orbital that it fills, in the distorted cell with that orbital empty, since r²SCAN would spread it out, and moves with the conduction-band bottom from r²SCAN to HSE06. It isn't known whether the defect can turn negative, since no starting structure put a second electron into the first one's distortion.", "At a charge of +1, it has 3 Ti at 2.08 to 2.12 Å and 1 O at 2.48 Å, where O had 3 Ti at 1.95 to 1.98 Å and 1 O at 2.54 Å. At a charge of 0 the defect has the localised electron. 45% of its orbital is on one Ti, with 31% on another Ti nearby. The first Ti's 5 bonds to O, of 1.84 to 1.97 Å, lengthen by between 0.00 and 0.09 Å, and its bond to H, of 2.08 Å, shortens by 0.07 Å.", "At a charge of 0 the defect can capture a hole from the valence-band top, which frees 3.20 eV. The atoms then move, by 1.5 amu^½ Å in mass-weighted distance, and give 0.60 eV to phonons, so the emission peaks at 2.60 eV. Of that relaxation, 0.25 eV is the correction for the cell's size, mostly for the ions' polarisation beyond it. The motion and its forces are only those within the cell. By the forces that set off that motion, the phonons' mean energy is 83 meV, and so the Huang–Rhys factor is 7.2. That makes the band 0.53 eV wide at half its height in the cold, and 0.55 eV at 300 K. The two states' parabolas cross 2.8 eV up, which is the classical barrier to capture without light. Any error in HSE06's gap passes into these energies. Stiff modes rule the phonons' mean energy, so the Huang–Rhys factor is a lower bound. In our tests in GaN, this method's emission peaks were 0.15 to 0.9 eV too low.", "At a charge of −1 the extra electrons spread widely from each of the search's usual starting structures that settled in PBEsol, whose conduction band lies too low. So four distorted starting structures were relaxed again at a k-point where that band lies 0.09 eV higher. None gave a settled structure with those electrons localised in the gap. A DX centre isn't ruled out.", "H₂ and O₂ are taken as no richer than at 1000 K and 1 bar, and all else is at 0 K. Steam and hydrogen's other gaseous compounds are counted only as solids at 0 K, so in a crystal that hydrogen reduces easily the true formation energy is higher. With the Fermi level less than 1.50 eV above the valence-band top its energy is below zero, so it would form until it had pushed the Fermi level back.", "The functionals r²SCAN, HSE06 and DD-RSH-CAM agree that this defect can turn positive (a donor level), and that it is stable at a charge of +1 and 0. A level counts here however deep it is, and needn't dope the crystal. Further charges may be stable in each. The one level that can be compared is (+1/0): r²SCAN, HSE06 and DD-RSH-CAM put it 95%, 90% and 77% of the way up their gaps, and differ by 18% of the gap. These results aren't independent: each hybrid starts from r²SCAN's structures and spins and tries no other charge, and r²SCAN takes HSE06's band edges.", "The remaining notes are on the crystal's structure and ground state.", "The crystal lies 14 meV per atom above another structure of this formula, a measured one (COD 7206075) in space group I4_1/amd."]}, "run_times": {"this_property": ["Our DFT code, r²SCAN single point (6 atoms, 144 k-points): 5 s on 4 vCPUs (AMD EPYC).", "Our DFT code, HSE06 single point with band energies (6 atoms, 200 k-points, bands at 3 k-points): 17 s on 16 vCPUs (AMD EPYC).", "Our DFT code, r²SCAN single point with band energies (6 atoms, 490 k-points, bands at 4 k-points): 9 s on 4 vCPUs (Intel Xeon).", "Our DFT code, r²SCAN DFPT Γ-point phonons, permittivity and Born charges with their ground state (6 atoms, 216 k-points, further k-points of its own for the field's response): 23 s on 4 vCPUs (AMD EPYC).", "Our DFT code, r²SCAN DFPT Γ-point phonons with their ground state (6 atoms, 882 k-points): 14 s on 16 vCPUs (AMD EPYC).", "pydefect, finite-size charge corrections, 14 runs: 1 to 5 s each on 4 vCPUs (AMD EPYC), summing to 36 s.", "Its runs, timed or not, include those on the perfect crystal, and any on an element, but not those behind its hull of competing phases."]}}